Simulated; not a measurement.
{"formula": "K2B12H12", "space_group": "Fm-3", "property": "band gap under pressure", "method": {"name": "r²SCAN, from cells of slightly less and more volume with the shape and atoms relaxed, at 0 K", "program": "dft", "known_error": "In our tests of r²SCAN on nine mostly stiff crystals without moments, the gap's dE/d ln V was on average 1.0 eV from the measured one and its dE/dP 7 meV per GPa, though a soft crystal's error per GPa can be many times that."}, "notes": ["The remaining notes are on the crystal's structure and ground state.", "The gap in r²SCAN is typically 20 to 30% too narrow, by our tests."], "structure": {"cell": {"a": 10.551}, "sites": [["K", "8c", 0.25, 0.25, 0.25], ["B", "48h", 0, 0.0837, 0.1363], ["H", "48h", 0, 0.1414, 0.2339]], "relaxed_in": "r²SCAN", "starting_structure": "a measured one from the Crystallography Open Database"}, "values": {"gap_slope_with_pressure_meV_per_GPa": 129, "gap_slope_with_log_volume_eV": -1.7, "least_direct_gap_slope_with_log_volume_eV": -2.55, "hydrostatic_bulk_modulus_GPa": 13.2}, "ground_state": {"method": "r²SCAN", "program": "dft", "energy_above_hull_meV_per_atom": 0, "band_gap_eV": 6.12, "magnetic_order": "none"}, "notes_on_the_results": {"notes": ["With 2% less and more volume (steps of 0.02 in ln V), and the shape and atoms relaxed, the pressure changes by +0.28 and −0.25 GPa, which is a bulk modulus of 13.2 GPa.", "The r²SCAN gap changes by +32 meV when squeezed and by −35 meV when stretched, so dE/d ln V is −1.70 eV and dE/dP is 128.8 meV per GPa.", "The least direct gap changes by +50 meV when squeezed and by −52 meV when stretched, so its dE/d ln V is −2.55 eV and its dE/dP is 193.5 meV per GPa."]}, "run_times": {"this_property": ["r²SCAN relaxation in a fixed cell, 3 runs (26 atoms, 5×5×5 k-mesh): from 6 s (1 step) to 9 s (4 steps) on 16 vCPUs (AMD EPYC), summing to 24 s.", "r²SCAN single point with band energies, 3 runs (26 atoms, 3×3×3 k-mesh, bands at 10 k-points): 7 s each on 4 vCPUs (AMD EPYC), summing to 21 s.", "Together these used 7.8 vCPU-minutes."]}}